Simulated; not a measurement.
{"formula": "AgGa6Al", "space_group": "P-1", "property": "orbital make-up of the electronic states", "method": {"name": "r²SCAN, with Löwdin's projections of the states", "program": "our DFT code", "known_error": "In our tests on 61 crystals, our DFT code and VASP agreed within 0.05 eV on a centre and 1 point on a share nine times in ten, but another choice of orbitals often changes a share by 10 to 60% of itself, and typically moves a centre by 0.1 eV, or by 0.3 for an early metal's d and 0.7 for a metal's p."}, "notes": ["Our DFT code projects the states on free atoms' orbitals, made orthogonal by Löwdin's method, and our own script averages over energy, so counts and shares are approximate.", "A shell's centre is the mean energy of the middle 80% of its filled states, over all its element's atoms, and its marks are the means around their 10% and 90% points. Its count includes its share of the bonds, so a formally empty shell has one too.", "Energies are from the Fermi level, and states are counted down to −12 eV, or −17 for Ga 4s, Ga 4p and Al 3p. A shell may have gaps between its marks, so its centre is a mean and needn't be a level. Weight in a distant band can pull a mark far out, and the centre too.", "Densities of states are of both spins, and are converged to about 5%, except beside narrow peaks and in dips. Those at the Fermi level are averaged over about 0.1 eV, so beside a steep edge they take in its tail.", "The rest of the states lies in shells that aren't named, such as most elements' outer s, or in no orbital, as between the atoms. Most metals' empty p shells aren't projected on, so their neighbours' counts and shares take in part of that weight."], "values": {"filled_shells": {"Ag 4d": {"electrons_per_atom": 9.7, "centre_eV": -5.58, "lower_mark_eV": -6.6, "upper_mark_eV": -4.4}, "Ga 4s": {"electrons_per_atom": 1.2, "centre_eV": -5.86, "lower_mark_eV": -9.7, "upper_mark_eV": -1.5}, "Ga 4p": {"electrons_per_atom": 1.9, "centre_eV": -3.77, "lower_mark_eV": -8.6, "upper_mark_eV": -0.7}, "Al 3p": {"electrons_per_atom": 2.1, "centre_eV": -4.18, "lower_mark_eV": -8.8, "upper_mark_eV": -0.8}}, "states_at_the_fermi_level_per_eV_per_atom": 0.32, "mean_states_per_eV_per_atom_in_ranges_from_the_fermi_level": {"−1.5 to 0 eV": 0.36, "−0.3 to 0 eV": 0.32, "0 to 0.3 eV": 0.33, "0 to 1.5 eV": 0.36}, "shares_at_the_fermi_level_percent": {"Ga 4p": 65, "Ga 4s": 18, "Al 3p": 8, "Ag 4d": 2, "the rest": 6}, "states_at_the_fermi_level_per_eV_per_atom_of_its_element": {"Ag 4d": 0.058, "Ga 4s": 0.077, "Ga 4p": 0.28, "Al 3p": 0.22}}, "structure": {"cell": {"a": 4.478, "b": 5.963, "c": 6.728, "alpha": 99.8, "beta": 109.4, "gamma": 111.12}, "sites": [["Ag", "1a", 0, 0, 0], ["Ga", "2i", 0.1643, 0.4395, 0.8873], ["Ga", "2i", 0.3539, 0.2301, 0.4687], ["Ga", "2i", 0.3955, 0.0215, 0.7752], ["Al", "1g", 0, 0.5, 0.5]], "relaxed_in": "r²SCAN", "starting_structure": "a calculated one from the Alexandria database"}, "ground_state": {"method": "r²SCAN", "program": "our DFT code", "energy_above_hull_meV_per_atom": 110, "magnetic_order": "none"}, "notes_on_the_results": {"notes": ["Within 1.5 eV of the Fermi level the density of states, per eV and atom and averaged over about 0.1 eV, is highest (0.40) at +1.35 eV. Within 1.5 eV of the Fermi level it is lowest (0.31) at −0.15 eV."]}, "run_times": {"this_property": ["Our DFT code, r²SCAN single point with density of states (8 atoms, 420 k-points, 2,431-point k-mesh for the density of states): 54 s on 16 vCPUs (AMD EPYC)."]}}